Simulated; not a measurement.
{"formula": "PdH6C4O4", "space_group": "P2_1/m", "property": "band gap", "method": {"name": "HSE06, without phonons or spin–orbit coupling, but for the values that name the coupling", "program": "dft", "known_error": "We have no test on such crystals, and in our tests on nine compounds of Pd, Pt or Ir without moments, none an oxide, fluoride or chloride, HSE06 missed the measured gap by 0.3 eV on average, either way."}, "notes": ["If this gap lies between the filled and the empty d levels of Pd, excitations within that shell can absorb light far below it.", "Coordinates of k are in the reciprocal axes of the conventional cell."], "structure": {"cell": {"a": 7.353, "b": 5.775, "c": 7.705, "beta": 97.21}, "sites": [["Pd", "2a", 0, 0, 0], ["H", "2e", 0.3534, 0.25, 0.5805], ["H", "2e", 0.543, 0.25, 0.3552], ["H", "4f", 0.1707, 0.0954, 0.46], ["H", "4f", 0.3989, 0.5965, 0.8287], ["C", "2e", 0.1132, 0.25, 0.7005], ["C", "2e", 0.2057, 0.25, 0.5377], ["C", "2e", 0.3344, 0.25, 0.1377], ["C", "2e", 0.5327, 0.25, 0.2124], ["O", "4f", 0.0814, 0.0539, 0.7634], ["O", "4f", 0.2595, 0.0538, 0.1099]], "relaxed_in": "r²SCAN+rVV10", "starting_structure": "a measured one from the Crystallography Open Database"}, "values": {"band_gap_eV": 2.54, "gap_type": "direct", "valence_top_at": "Γ", "conduction_bottom_at": "Γ", "least_direct_gap_eV": 2.54, "band_gap_with_spin_orbit_eV": 2.54}, "ground_state": {"method": "r²SCAN+rVV10", "program": "dft", "energy_above_hull_meV_per_atom": 184, "band_gap_eV": 0.89, "magnetic_order": "none"}, "notes_on_the_results": {"notes": ["The conduction bands are as low at the zone-boundary point k = (0, 0, 0.5), to within 0.01 eV.", "Spin–orbit coupling doesn't change the gap in r²SCAN on this structure, and so is taken not to change HSE06's.", "The remaining notes are on the crystal's structure and ground state.", "Its volume ends 6% smaller than in the measured structure from which it began. The calculation leaves out thermal and zero-point expansion."]}, "run_times": {"this_property": ["HSE06 single point with band energies (30 atoms, 54 k-points, bands at 6 k-points): 34 s on 16 vCPUs (AMD EPYC).", "r²SCAN single point (30 atoms, 32 k-points): 12 s on 4 vCPUs (AMD EPYC).", "r²SCAN single point (30 atoms, 120 k-points): 12 s on 16 vCPUs (AMD EPYC).", "r²SCAN single point with band energies, 2 runs (30 atoms, 72 k-points): 8 s (bands at 28 k-points) and 16 s (bands at 127 k-points) on 16 vCPUs (AMD EPYC).", "r²SCAN+SOC single point with band energies (30 atoms, 48 k-points, with a search for the band edges over many further k-points): 17 s on 16 vCPUs (AMD EPYC).", "Together these used 24 vCPU-minutes.", "Of these, the runs added for a study of the band edges with spin–orbit coupling (methods run: r²SCAN, r²SCAN+SOC) used 15 vCPU-minutes.", "A calculation may also rest on runs that weren't added for it."]}}